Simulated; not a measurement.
{"material": "amorphous Al₀.₉Si₀.₁O₁.₅₅ on monolayer MoS₂", "family": "amorphous insulators on monolayer channels", "design": {"channel": "MoS2", "host": "Al", "guest": "Si", "share": 0.1, "nitrogen": 0}, "what": "one periodic stack of amorphous Al₀.₉Si₀.₁O₁.₅₅ and monolayer MoS₂, with two interfaces", "formula": "Al48Mo12H8O86S24Si5", "method": "A stack is periodic, with one perfect trigonal prismatic sheet of 12 formula units between the two faces of a film of the insulator. The film was melted and quenched alone by the learned potential PET-MAD, with every mass set to 25 u, and four hydrogens on each face, which extra anions balance (two H₂O in an oxide). Restraints kept it within 21 Å, the anions apart, and each hydrogen on an anion near its face. That potential, with D3's dispersion, laid the sheet on the film and set the stack's height. Then r²SCAN+rVV10 relaxed its atoms for up to about eight steps at Γ, and r²SCAN at one other k-point lined up the sheet and the film's middle by the potentials at their atoms. The insulator's edges are medians over 6 cells of the glass alone, which PET-MAD quenched and r²SCAN relaxed. They are from PBE0 with 1/ε∞ of exact exchange, in one snapshot of PET-MAD's zero-point and 300 K vibrations. The sheet is cut from the 2H crystal, as r²SCAN+rVV10 relaxes that. Its edges are the free sheet's in HSE06, each moved as spin–orbit coupling moves r²SCAN's. The code is our DFT code, but for the crystal, the spin–orbit shifts and the glass's ε∞, which are VASP's.", "check_against_measurements": {"summary": "This method failed its check, against 20 barriers for holes by photoemission on MoS₂ and WS₂ of one or more layers. A change of insulator was 1.31 eV off (root mean square), where 0.5 was allowed and predicting no change gives 1.28. The values were 1.0 eV off, and the worst, one each of TiO₂ and ZnO, 2.5 eV. Three changes of channel on silica were 0.95 eV off, against 0.57. Six conduction edges by internal photoemission were from 0.4 eV too low to 1.4 eV too high. These figures are from before hydrogen was tethered to the anions in the melt. The channel's gap, which the barrier for electrons subtracts, is unchecked, as are the density, the permittivity and the bonds.", "properties": {}}, "caveats": ["The barriers rest on the dipoles of the film's faces, which the potential and the assumed amount of hydrogen set, and the standard errors leave that out. The potential feels no long-range field, and nothing keeps a film unpolarised. So a stack's barriers are for the film's middle, between faces whose own can differ by 2 eV. An insulator that is grown on a sheet may meet it quite differently, and its screening of the sheet's gap isn't included.", "A stack has a gap if r²SCAN gives it over 0.3 eV at its one k-point. The others are averaged in, and the mean is unsound if they are the majority.", "By our own rule, a cell is partly crystallised if its cations' strongest Bragg peak is over half a perfect crystal's. Glassy ones have 0.15 to 0.4 of it, and some lie between.", "The hybrid's gaps of these glasses can miss those of real films by about 2 eV either way. Silica's is 9.9 eV against a measured 8.9 (Afanas'ev and Stesmans, 2000).", "The quick quench leaves defects in some films, such as molecules of water, or silicon with under four anions."], "against_photoemission": "This very pair wasn't compared. In the check's Al₂O₃ on monolayer MoS₂, the insulator's conduction edge over the channel's valence edge is 0.31 eV above one group's measured value, and the barrier for holes is 0.61 eV below one group's measured value. In the check's Al₂O₃ on multilayer MoS₂, the barrier for holes is within 0.1 eV of the median of 2 series of measurements (whose values span 0.0 eV). This design may miss by another amount.", "this_stack": {"electron_barrier_ev": 2.754, "hole_barrier_ev": 2.657, "r2scan_gap_at_one_k_point_ev": 1.575}, "mean_of_all_stacks": {"electron_barrier_ev": 2.231, "hole_barrier_ev": 3.182, "percent_with_a_gap": 93.75}, "partly_crystallised": false, "strongest_bragg_peak_of_the_cations": 0.194, "closest_pair_across_without_hydrogen": {"atoms": "S–O", "angstrom": 2.96}, "hydrogens_on_no_anion": 0, "oxygens_with_two_or_more_hydrogens": 0, "silicons_with_under_four_anions": 0, "quench_ps": 14.1, "structure_from_learned_potential": {"lattice_angstrom": [[11.0, 0.0, 0.0], [-5.5, 9.526, 0.0], [0.0, 0.0, 26.028]], "sites_fractional": [["Mo", 0.167, 0.6474, 0.0518], ["S", 0.8325, 0.3122, 0.9923], ["S", 0.8341, 0.3126, 0.1107], ["Mo", 0.3334, 0.9809, 0.0525], ["S", 0.0004, 0.6476, 0.9921], ["S", 0.001, 0.6481, 0.1113], ["Mo", 0.1662, 0.1463, 0.0522], ["S", 0.8339, 0.8141, 0.9924], ["S", 0.8345, 0.8137, 0.1119], ["Mo", 0.3332, 0.4793, 0.0514], ["S", 0.0002, 0.1462, 0.9923], ["S", 0.0007, 0.1479, 0.112], ["Mo", 0.5008, 0.8137, 0.0523], ["S", 0.1662, 0.4798, 0.9921], ["S", 0.1669, 0.4805, 0.1112], ["Mo", 0.4999, 0.3118, 0.0521], ["S", 0.1675, 0.9811, 0.9925], ["S", 0.1663, 0.9804, 0.112], ["Mo", 0.6673, 0.6466, 0.0522], ["S", 0.3332, 0.3118, 0.9922], ["S", 0.3332, 0.3136, 0.1117], ["Mo", 0.8341, 0.9807, 0.0525], ["S", 0.502, 0.6472, 0.9925], ["S", 0.4985, 0.6451, 0.1111], ["Mo", 0.6656, 0.1452, 0.0522], ["S", 0.3349, 0.8159, 0.9927], ["S", 0.3334, 0.8137, 0.1119], ["Mo", 0.8339, 0.4801, 0.0517], ["S", 0.4998, 0.1454, 0.9927], ["S", 0.4997, 0.1458, 0.112], ["Mo", 0.0011, 0.8143, 0.0519], ["S", 0.6664, 0.4794, 0.9922], ["S", 0.6672, 0.4797, 0.1119], ["Mo", 0.0003, 0.3125, 0.0517], ["S", 0.6679, 0.9802, 0.9929], ["S", 0.6666, 0.9799, 0.1123], ["O", 0.0115, 0.1644, 0.6599], ["O", 0.1981, 0.4354, 0.8189], ["O", 0.4706, 0.2404, 0.4373], ["O", 0.2265, 0.8001, 0.4545], ["Al", 0.0595, 0.6261, 0.4562], ["Al", 0.4163, 0.1409, 0.2771], ["Al", 0.6155, 0.5522, 0.3216], ["O", 0.7421, 0.5214, 0.3681], ["Al", 0.652, 0.7535, 0.7957], ["O", 0.8564, 0.0264, 0.8615], ["O", 0.695, 0.5377, 0.2673], ["Al", 0.1867, 0.8784, 0.4021], ["Al", 0.9136, 0.2105, 0.5292], ["O", 0.974, 0.5709, 0.3157], ["O", 0.115, 0.432, 0.7107], ["O", 0.2004, 0.0556, 0.3964], ["Al", 0.4067, 0.8412, 0.6565], ["O", 0.8698, 0.4618, 0.2168], ["O", 0.0022, 0.8385, 0.6938], ["Al", 0.1614, 0.1184, 0.3361], ["O", 0.3872, 0.905, 0.8242], ["Al", 0.5265, 0.6914, 0.2674], ["O", 0.1953, 0.0886, 0.5954], ["Si", 0.1612, 0.59, 0.7005], ["O", 0.7472, 0.8967, 0.4056], ["O", 0.0353, 0.9279, 0.5122], ["O", 0.7229, 0.6308, 0.6532], ["Al", 0.01, 0.2356, 0.3239], ["O", 0.9616, 0.3803, 0.5449], ["O", 0.5079, 0.8463, 0.4309], ["Al", 0.3008, 0.2173, 0.4394], ["O", 0.4814, 0.6947, 0.8161], ["O", 0.2006, 0.5677, 0.4435], ["O", 0.6806, 0.3133, 0.5085], ["Al", 0.3164, 0.8738, 0.7627], ["O", 0.6692, 0.399, 0.7126], ["O", 0.2881, 0.4657, 0.5179], ["O", 0.7126, 0.9317, 0.7754], ["O", 0.9678, 0.9634, 0.7836], ["Al", 0.6722, 0.5537, 0.5911], ["Al", 0.6287, 0.3071, 0.7678], ["Al", 0.6398, 0.7916, 0.5804], ["O", 0.0183, 0.7088, 0.4022], ["O", 0.9802, 0.788, 0.6025], ["Si", 0.116, 0.0809, 0.5377], ["O", 0.0481, 0.2978, 0.459], ["O", 0.302, 0.3837, 0.4269], ["Al", 0.5928, 0.0128, 0.5594], ["O", 0.1922, 0.2207, 0.7243], ["Al", 0.6642, 0.9545, 0.4648], ["Al", 0.6313, 0.5327, 0.708], ["O", 0.4464, 0.2536, 0.7822], ["O", 0.2754, 0.8894, 0.6384], ["O", 0.7641, 0.4613, 0.5835], ["Si", 0.206, 0.4273, 0.4641], ["Si", 0.9073, 0.6378, 0.3532], ["Al", 0.7962, 0.6176, 0.8098], ["O", 0.5404, 0.0319, 0.4969], ["O", 0.9097, 0.7806, 0.3361], ["O", 0.9746, 0.0536, 0.3284], ["Al", 0.0517, 0.2565, 0.7222], ["O", 0.1873, 0.2942, 0.3428], ["O", 0.6873, 0.4348, 0.8204], ["Al", 0.0371, 0.8628, 0.7615], ["O", 0.444, 0.4394, 0.8661], ["Al", 0.647, 0.0342, 0.7384], ["O", 0.013, 0.1379, 0.5522], ["Si", 0.8806, 0.0364, 0.7998], ["Al", 0.5851, 0.3338, 0.3823], ["O", 0.9169, 0.4492, 0.4502], ["O", 0.8005, 0.1339, 0.4715], ["O", 0.5228, 0.273, 0.2277], ["Al", 0.8625, 0.4496, 0.5234], ["O", 0.3417, 0.1646, 0.6729], ["O", 0.7425, 0.7243, 0.8494], ["Al", 0.4168, 0.8953, 0.3095], ["O", 0.4993, 0.6113, 0.5985], ["O", 0.3461, 0.6518, 0.8921], ["Al", 0.927, 0.7643, 0.5376], ["O", 0.938, 0.1868, 0.7743], ["Al", 0.3069, 0.1597, 0.7399], ["Al", 0.3523, 0.4597, 0.3557], ["O", 0.4084, 0.7568, 0.2676], ["Al", 0.9364, 0.4271, 0.2777], ["O", 0.5091, 0.1942, 0.8761], ["Al", 0.6989, 0.3927, 0.2484], ["O", 0.6216, 0.7476, 0.2119], ["O", 0.7545, 0.298, 0.2894], ["Al", 0.3405, 0.0689, 0.6197], ["O", 0.4124, 0.9906, 0.2595], ["O", 0.7719, 0.1232, 0.5787], ["O", 0.5111, 0.3941, 0.5703], ["O", 0.4451, 0.5245, 0.2927], ["O", 0.8744, 0.225, 0.3633], ["O", 0.5036, 0.1258, 0.5894], ["O", 0.2805, 0.3759, 0.6232], ["O", 0.0623, 0.6147, 0.6622], ["O", 0.2992, 0.8415, 0.3622], ["O", 0.6296, 0.148, 0.7843], ["O", 0.2547, 0.1198, 0.2854], ["O", 0.4642, 0.9241, 0.7185], ["O", 0.9701, 0.7108, 0.7968], ["O", 0.6465, 0.8849, 0.5262], ["O", 0.2482, 0.1839, 0.5026], ["O", 0.5258, 0.8766, 0.6078], ["O", 0.7052, 0.6552, 0.7593], ["O", 0.5266, 0.1999, 0.3331], ["Al", 0.866, 0.8025, 0.6482], ["O", 0.028, 0.3424, 0.2733], ["Al", 0.3588, 0.5248, 0.8469], ["O", 0.5956, 0.968, 0.8773], ["O", 0.6852, 0.2405, 0.4064], ["Al", 0.3859, 0.5384, 0.6565], ["O", 0.5906, 0.9722, 0.3373], ["Al", 0.0886, 0.7769, 0.6487], ["Al", 0.4539, 0.8096, 0.8577], ["Al", 0.8385, 0.8858, 0.35], ["Al", 0.3783, 0.4404, 0.5652], ["O", 0.2282, 0.9736, 0.7573], ["O", 0.4006, 0.6484, 0.3715], ["Al", 0.5387, 0.0738, 0.8465], ["Al", 0.5053, 0.3327, 0.847], ["Al", 0.5838, 0.1838, 0.4641], ["Al", 0.6841, 0.1694, 0.3415], ["Al", 0.8874, 0.283, 0.4288], ["Al", 0.8353, 0.082, 0.6353], ["O", 0.7456, 0.1015, 0.6859], ["Al", 0.1946, 0.2039, 0.6514], ["O", 0.7843, 0.8961, 0.6275], ["Al", 0.5776, 0.8148, 0.3739], ["O", 0.6564, 0.7535, 0.3231], ["O", 0.7442, 0.7054, 0.5522], ["O", 0.2067, 0.7019, 0.7466], ["O", 0.4666, 0.5121, 0.7063], ["Al", 0.6075, 0.3019, 0.5689], ["O", 0.3184, 0.6544, 0.6671], ["O", 0.9601, 0.6384, 0.5107], ["O", 0.4927, 0.4219, 0.365], ["Al", 0.3294, 0.7377, 0.4164], ["H", 0.4772, 0.321, 0.2136], ["H", 0.4053, 0.7991, 0.2352], ["H", 0.6869, 0.7146, 0.2075], ["H", 0.8793, 0.416, 0.1865], ["H", 0.8049, 0.8011, 0.8714], ["H", 0.1243, 0.3436, 0.8274], ["H", 0.2769, 0.6273, 0.9188], ["H", 0.7644, 0.0147, 0.8728]]}, "structure_after_r2scan": {"lattice_angstrom": [[11.0, 0.0, 0.0], [-5.5, 9.526, 0.0], [0.0, 0.0, 26.028]], "sites_fractional": [["Mo", 0.1947, 0.6278, 0.051], ["S", 0.8603, 0.2932, 0.991], ["S", 0.8616, 0.2943, 0.1108], ["Mo", 0.3613, 0.962, 0.052], ["S", 0.0282, 0.6282, 0.9908], ["S", 0.0286, 0.6282, 0.1107], ["Mo", 0.1944, 0.1275, 0.0513], ["S", 0.8616, 0.7953, 0.9909], ["S", 0.8604, 0.7933, 0.111], ["Mo", 0.3614, 0.4606, 0.0501], ["S", 0.0277, 0.127, 0.9912], ["S", 0.0281, 0.128, 0.1114], ["Mo", 0.5287, 0.7943, 0.0514], ["S", 0.1933, 0.4598, 0.991], ["S", 0.1953, 0.4609, 0.1107], ["Mo", 0.5279, 0.2936, 0.0508], ["S", 0.1954, 0.9616, 0.9913], ["S", 0.1937, 0.9611, 0.1116], ["Mo", 0.694, 0.6274, 0.0505], ["S", 0.361, 0.2928, 0.9907], ["S", 0.3617, 0.2951, 0.1108], ["Mo", 0.8613, 0.9612, 0.0515], ["S", 0.5283, 0.6285, 0.9903], ["S", 0.5267, 0.6253, 0.1102], ["Mo", 0.6939, 0.1266, 0.0514], ["S", 0.3627, 0.7975, 0.9922], ["S", 0.3615, 0.7939, 0.1116], ["Mo", 0.8614, 0.4613, 0.0507], ["S", 0.5277, 0.1263, 0.9916], ["S", 0.5283, 0.1282, 0.1117], ["Mo", 0.0282, 0.7947, 0.051], ["S", 0.6942, 0.4603, 0.9905], ["S", 0.694, 0.4611, 0.1105], ["Mo", 0.0278, 0.2938, 0.051], ["S", 0.6954, 0.9609, 0.9915], ["S", 0.6944, 0.9605, 0.1117], ["O", 0.0033, 0.1686, 0.6615], ["O", 0.1946, 0.4216, 0.8135], ["O", 0.4643, 0.2449, 0.4368], ["O", 0.2215, 0.8083, 0.4545], ["Al", 0.0548, 0.6332, 0.4562], ["Al", 0.4112, 0.1471, 0.2766], ["Al", 0.6112, 0.5568, 0.3211], ["O", 0.7378, 0.5278, 0.3673], ["Al", 0.6431, 0.7544, 0.796], ["O", 0.8466, 0.0311, 0.8624], ["O", 0.6889, 0.541, 0.2665], ["Al", 0.1823, 0.8855, 0.4019], ["Al", 0.9035, 0.2148, 0.5315], ["O", 0.9687, 0.5765, 0.3149], ["O", 0.1044, 0.4351, 0.7105], ["O", 0.1959, 0.0619, 0.396], ["Al", 0.3984, 0.8462, 0.6565], ["O", 0.8643, 0.464, 0.2158], ["O", 0.9923, 0.8407, 0.695], ["Al", 0.1569, 0.1256, 0.3359], ["O", 0.3763, 0.9045, 0.8247], ["Al", 0.524, 0.6996, 0.2676], ["O", 0.1888, 0.0953, 0.5954], ["Si", 0.1525, 0.5937, 0.7003], ["O", 0.7438, 0.9034, 0.4058], ["O", 0.0267, 0.9337, 0.5125], ["O", 0.7151, 0.6341, 0.6537], ["Al", 0.0064, 0.2432, 0.3245], ["O", 0.9542, 0.3858, 0.5439], ["O", 0.5049, 0.8565, 0.4309], ["Al", 0.2963, 0.2255, 0.4394], ["O", 0.4717, 0.6941, 0.8156], ["O", 0.1979, 0.5771, 0.4442], ["O", 0.674, 0.3205, 0.5077], ["Al", 0.3058, 0.8753, 0.7631], ["O", 0.6575, 0.4, 0.7136], ["O", 0.2785, 0.4688, 0.5187], ["O", 0.7028, 0.933, 0.7764], ["O", 0.9586, 0.9669, 0.7849], ["Al", 0.6649, 0.5587, 0.5913], ["Al", 0.6195, 0.3083, 0.7689], ["Al", 0.6321, 0.7967, 0.5808], ["O", 0.0143, 0.7148, 0.4015], ["O", 0.973, 0.794, 0.6032], ["Si", 0.1096, 0.0874, 0.5377], ["O", 0.0459, 0.3055, 0.4552], ["O", 0.3019, 0.3942, 0.4274], ["Al", 0.5861, 0.0177, 0.5599], ["O", 0.1851, 0.2249, 0.7253], ["Al", 0.6621, 0.9611, 0.465], ["Al", 0.6235, 0.5361, 0.7086], ["O", 0.4373, 0.254, 0.7834], ["O", 0.268, 0.8953, 0.639], ["O", 0.7571, 0.4671, 0.5831], ["Si", 0.2017, 0.4345, 0.4637], ["Si", 0.903, 0.6442, 0.3526], ["Al", 0.7875, 0.6191, 0.8113], ["O", 0.5345, 0.039, 0.498], ["O", 0.9055, 0.7872, 0.3355], ["O", 0.9702, 0.0606, 0.3282], ["Al", 0.0464, 0.262, 0.7245], ["O", 0.1839, 0.3017, 0.3433], ["O", 0.6785, 0.4355, 0.8215], ["Al", 0.027, 0.8655, 0.7628], ["O", 0.4364, 0.4412, 0.8669], ["Al", 0.636, 0.0349, 0.7398], ["O", 0.0081, 0.1465, 0.5517], ["Si", 0.871, 0.0398, 0.8006], ["Al", 0.5796, 0.3388, 0.3821], ["O", 0.9122, 0.4563, 0.4498], ["O", 0.7965, 0.1413, 0.4725], ["O", 0.5181, 0.2762, 0.2263], ["Al", 0.8561, 0.4563, 0.5226], ["O", 0.3328, 0.1674, 0.6737], ["O", 0.7321, 0.7257, 0.8502], ["Al", 0.4125, 0.9031, 0.3093], ["O", 0.4913, 0.6171, 0.5989], ["O", 0.3275, 0.6442, 0.8893], ["Al", 0.9202, 0.7699, 0.5382], ["O", 0.9269, 0.1898, 0.7749], ["Al", 0.2978, 0.162, 0.7406], ["Al", 0.3495, 0.4679, 0.3561], ["O", 0.4055, 0.7647, 0.2679], ["Al", 0.9318, 0.432, 0.2772], ["O", 0.4984, 0.1936, 0.8777], ["Al", 0.6936, 0.3964, 0.2476], ["O", 0.6195, 0.7579, 0.2122], ["O", 0.7504, 0.3028, 0.2886], ["Al", 0.3334, 0.075, 0.6198], ["O", 0.4053, 0.9959, 0.259], ["O", 0.7648, 0.1283, 0.5806], ["O", 0.504, 0.4002, 0.5703], ["O", 0.4419, 0.5328, 0.293], ["O", 0.8694, 0.2318, 0.3633], ["O", 0.4974, 0.1332, 0.5899], ["O", 0.2749, 0.3809, 0.6245], ["O", 0.0539, 0.6202, 0.6624], ["O", 0.2957, 0.8498, 0.3623], ["O", 0.6192, 0.1482, 0.786], ["O", 0.2508, 0.1286, 0.285], ["O", 0.4539, 0.9258, 0.7193], ["O", 0.9618, 0.7147, 0.7989], ["O", 0.6424, 0.892, 0.5266], ["O", 0.2417, 0.1884, 0.5021], ["O", 0.5183, 0.8815, 0.6081], ["O", 0.6993, 0.6575, 0.7602], ["O", 0.5225, 0.2065, 0.3322], ["Al", 0.8578, 0.8064, 0.6489], ["O", 0.0251, 0.3489, 0.2735], ["Al", 0.3495, 0.5222, 0.8449], ["O", 0.5813, 0.9638, 0.8792], ["O", 0.6792, 0.2453, 0.4061], ["Al", 0.3786, 0.5444, 0.6571], ["O", 0.5863, 0.9796, 0.337], ["Al", 0.0812, 0.7829, 0.6495], ["Al", 0.441, 0.8064, 0.8576], ["Al", 0.8346, 0.8924, 0.3498], ["Al", 0.3703, 0.4456, 0.5659], ["O", 0.2184, 0.9757, 0.7581], ["O", 0.3977, 0.6566, 0.372], ["Al", 0.5271, 0.0723, 0.8481], ["Al", 0.4961, 0.3327, 0.8484], ["Al", 0.5775, 0.1888, 0.4639], ["Al", 0.6803, 0.1763, 0.3413], ["Al", 0.8843, 0.29, 0.4291], ["Al", 0.8269, 0.0859, 0.6375], ["O", 0.7343, 0.1014, 0.6875], ["Al", 0.1863, 0.2081, 0.6525], ["O", 0.7759, 0.9003, 0.6285], ["Al", 0.5737, 0.8223, 0.3741], ["O", 0.6536, 0.7612, 0.3232], ["O", 0.7373, 0.7112, 0.5529], ["O", 0.197, 0.7031, 0.7474], ["O", 0.4615, 0.5225, 0.7073], ["Al", 0.6003, 0.3083, 0.5681], ["O", 0.3099, 0.6595, 0.6674], ["O", 0.9546, 0.6454, 0.5106], ["O", 0.4886, 0.4279, 0.3649], ["Al", 0.326, 0.7462, 0.4169], ["H", 0.4721, 0.3234, 0.2116], ["H", 0.401, 0.8052, 0.2352], ["H", 0.6894, 0.7302, 0.2084], ["H", 0.8762, 0.4176, 0.1863], ["H", 0.7927, 0.8008, 0.8731], ["H", 0.1065, 0.3603, 0.8296], ["H", 0.2635, 0.6212, 0.9176], ["H", 0.7535, 0.0153, 0.8739]]}, "definitions": "The barrier for holes is the channel's valence edge less the insulator's, and that for electrons is the insulator's conduction edge less the channel's. By our own rule, the glass's valence edge passes over one filled level for every 20 anions, which in oxides usually puts it 0.2 to 0.7 eV under the highest, and with nitrogen can put it further. Its conduction edge passes over up to as many empty levels that are spread over fewer than ten atoms.", "run_times": ["r²SCAN and HSE06 on the channel in our DFT code, 2 runs (3 to 12 atoms): 8 to 30 s each on 16 vCPUs (AMD EPYC, Intel Xeon).", "melt, quench and vibrations of the glass with PET-MAD, 6 runs (125 atoms): 2,697 to 4,099 s each on 4 vCPUs (AMD EPYC).", "r²SCAN relaxation of the glass in our DFT code, 6 runs (125 atoms): 99 to 333 s each on 16 vCPUs (AMD EPYC, Intel Xeon).", "levels of the glass in our DFT code, once with HSE06 and twice with dielectric-dependent PBE0, 6 runs (125 atoms): 133 to 356 s each on 16 vCPUs (AMD EPYC, Intel Xeon).", "melt and quench of the film with PET-MAD, 16 runs (147 atoms): 881 to 2,013 s each on 4 vCPUs (Intel Xeon).", "relaxation of the sheet on the film with PET-MAD and D3, 16 runs (183 atoms): 422 to 798 s each on 4 vCPUs (AMD EPYC).", "r²SCAN+rVV10 relaxation of the stack in our DFT code, 16 runs (183 atoms): 65 to 716 s each on 16 vCPUs (AMD EPYC, Intel Xeon)."]}